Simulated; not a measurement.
{"formula": "CsRb3Te2", "space_group": "P-4m2", "property": "spin–orbit splittings at the band edges", "method": {"name": "r²SCAN with spin–orbit coupling", "program": "dft", "known_error": "In our tests on 11 semiconductors with no atom heavier than tellurium, r²SCAN's split-off energies were typically 5% under the measured ones (in Carrier and Wei, arXiv:cond-mat/0403409), while its gaps are usually too narrow, and its spin splittings have had only one test against measurement (Sakano et al., arXiv:1205.3005)."}, "notes": ["The bands, and so the gap, were made self-consistent with spin–orbit coupling, with no atom moved.", "The remaining notes are on the crystal's structure and ground state.", "The gap in r²SCAN+rVV10 is typically 20 to 30% too narrow, by our tests.", "With spin–orbit coupling a gap in r²SCAN+rVV10 is usually too narrow, so it needn't be nearer the real one than the gap without."], "values": {"r²SCAN_gap_without_the_coupling_eV": 2.2, "r²SCAN_gap_with_the_coupling_eV": 2.07, "valence_top_at": "M", "conduction_bottom_at": "Γ", "valence_spin_splitting_meV": 0, "valence_spin_splitting_coefficient_α_eV_Å": "under 0.05", "conduction_spin_splitting_meV": 0, "conduction_spin_splitting_coefficient_α_eV_Å": "under 0.05"}, "structure": {"cell": {"a": 6.068, "c": 8.581}, "sites": [["Cs", "1a", 0, 0, 0], ["Rb", "1b", 0.5, 0.5, 0], ["Rb", "1c", 0.5, 0.5, 0.5], ["Rb", "1d", 0, 0, 0.5], ["Te", "2g", 0, 0.5, 0.2578]], "relaxed_in": "r²SCAN+rVV10", "starting_structure": "a calculated one from the Open Quantum Materials Database"}, "ground_state": {"method": "r²SCAN+rVV10", "program": "dft", "energy_above_hull_meV_per_atom": 28, "magnetic_order": "none"}, "notes_on_the_results": {"notes": ["Without the coupling, the valence edge at M has three levels within 88 meV. With it, the second pair of levels there lies 61 meV lower than the first, and the third 291 meV lower. The closest fit to one threefold level has a split-off energy of 252 meV. That doesn't count as a value, since without the coupling another level lies only 80 meV beyond them, and may be among those pairs.", "Without the coupling, the conduction edge isn't a threefold level that lies clear of the other bands, so it gets no split-off energy.", "Spins at the valence edge: the band's two branches lie within 1 meV of each other. Near M they have no splitting that is linear in k, or one with a coefficient under 0.05 eV Å. The fit gives about 0.014, which is too small to be resolved here.", "Spins at the conduction edge: the band's two branches lie within 1 meV of each other. Near Γ they have no splitting that is linear in k, or one with a coefficient under 0.05 eV Å."]}, "run_times": {"this_property": ["r²SCAN single point, 2 runs (6 atoms): 9 s (36 k-points) and 14 s (108 k-points) on 4 vCPUs (Intel Xeon).", "r²SCAN single point with band energies, 2 runs (6 atoms, 36 k-points): 16 s (bands at 22 k-points) and 27 s (bands at 64 k-points) on 4 vCPUs (Intel Xeon).", "r²SCAN+SOC single point with band energies (6 atoms, 36 k-points, with a search for the band edges over many further k-points): 43 s on 16 vCPUs (Intel Xeon).", "Together these used 16 vCPU-minutes."]}}